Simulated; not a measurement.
{"series": "Si adatoms on α-Al₂O₃(0001), with different endings", "what_changes": "the surface's ending", "about": "These values are gathered from the members' own records, and the series may have further members that aren't given here. A pair of members is compared in the methods that have both. The methods disagree on it if two put it in opposite orders, each by more than any stated margin, and it's otherwise too close to tell if one is within that margin. Signs are counted likewise. A percentage is null where the mean size is within the margin. Agreement between methods doesn't show that they're right.", "quantities": [{"quantity": "adsorption energy, in eV", "methods_and_checks": ["Plane-wave PAW in the DFT code. Sites and paths were searched on a learned potential that was corrected to each member's first method, and were converged in every semilocal one, while any hybrid's values are single points. An adsorption energy is from the clean slab and the free atom, and is negative where the atom binds. Against 26 measured adsorption energies of metal atoms, nearly all on metals, r²SCAN+rVV10's median error is 26% (0.53 eV; always guessing the measured median gives 15%), and it binds too strongly in 21. That misses our mark of 10%."], "members": [{"member": "bare α-Al₂O₃(0001)", "note": "Its own record lists a doubt.", "r²SCAN+rVV10": -2.462, "rev-vdW-DF2": -2.6, "PBEsol": -2.737, "HSE06+D3(BJ)": -2.551}, {"member": "hydroxylated α-Al₂O₃(0001), with 15.3 bridging OH per nm²", "note": "Its own record lists a doubt, and the adatom is only metastable on the surface. A rearranged structure has an adsorption energy of -5.76 eV in r²SCAN+rVV10. Its lowest site has opened a bond of the surface's caps.", "r²SCAN+rVV10": -3.824, "rev-vdW-DF2": -3.803, "PBEsol": -3.937, "HSE06+D3(BJ)": -3.884}], "agreement": {"margin": 0.02, "all methods": {"on_each_member's_sign": {"agree": 2, "disagree": 0}, "on_each_pair's_order": {"agree": 1, "disagree": 0}}, "rev-vdW-DF2 against r²SCAN+rVV10": {"on_each_member's_sign": {"agree": 2, "disagree": 0}, "on_each_pair's_order": {"agree": 1, "disagree": 0}, "mean_difference": -0.0585, "mean_absolute_difference_as_percent_of_the_mean_size": 2.5, "mean_absolute_difference_in_changes_between_members_as_percent_of_their_mean_size": 11.7}, "PBEsol against r²SCAN+rVV10": {"on_each_member's_sign": {"agree": 2, "disagree": 0}, "on_each_pair's_order": {"agree": 1, "disagree": 0}, "mean_difference": -0.194, "mean_absolute_difference_as_percent_of_the_mean_size": 6.2, "mean_absolute_difference_in_changes_between_members_as_percent_of_their_mean_size": 11.9}, "HSE06+D3(BJ) against r²SCAN+rVV10": {"on_each_member's_sign": {"agree": 2, "disagree": 0}, "on_each_pair's_order": {"agree": 1, "disagree": 0}, "mean_difference": -0.0745, "mean_absolute_difference_as_percent_of_the_mean_size": 2.4, "mean_absolute_difference_in_changes_between_members_as_percent_of_their_mean_size": 2.1}}}]}